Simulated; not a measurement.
{"step": "AlH(Cp)* → AlH* + (Cp)*", "abbreviations": {"Cp": "cyclopentadienyl, C5H5"}, "face": "γ-TiAl(110)", "about": "Part of a network of reactions for the thermal atomic layer deposition of TiAl on itself. The slab was cut from the crystal at rev-vdW-DF2's lattice (a = 2.808, c = 4.064 Å), and is 8.4 Å thick, with its lowest 57% of atoms held and Al outermost. Its indices are those of the usual four-atom cell, whose a is √2 times that one. In rev-vdW-DF2 it had the lowest surface energy, by only 1 to 3%, of 8 endings of 5 low-index faces that aren't polar, each in its smallest cell, at chemical potentials midway between those of the film's equilibria with its two neighbouring solids. In rev-vdW-DF2's tests of this slab with Cl, CO and an adatom, a finer k-mesh than the energies' moved an energy of adsorption by up to 0.02 eV (1.3%), a wider cell (where the site was the same) by 0.02 eV (1.4%), and more held layers by 0.09 eV (6.0%), where the percentages are of those energies' mean size. The film is taken to be this form of the crystal, though it may grow in another, or be amorphous. The clean slab has no moment in rev-vdW-DF2, but r²SCAN+rVV10 has a magnetic state that is 5 meV an atom lower, which isn't used.", "method": "Plane-wave PAW DFT in our DFT code. rev-vdW-DF2 made the structures and vibrations, from starts that learned potentials proposed, and r²SCAN+rVV10, optB88-vdW and RPBE are single points on those structures. optB88-vdW is close kin to rev-vdW-DF2, so their agreement shows little, and RPBE has no dispersion, so it binds large fragments too weakly. A star marks what is adsorbed. Each fragment is alone in its cell on a clean face, where a film that grows is crowded and rough. Energies are electronic, with no zero-point energy unless they say so. The slab is Al48Ti36, with its lowest 48 atoms held, in a cell of 1.37 nm² by 27.5 Å, with a dipole correction. Its k-mesh is 2×2 shifted for structures and 3×3 for energies, which are extrapolated from a Gaussian smearing of 0.2 eV. Each energy had a search for lower electronic states. rev-vdW-DF2's also tested for a magnet, and the other methods have spin only where it found one. Wavenumbers are with the slab held still, so by the reduced mass the stretch of a bond to one of its atoms is too low, by up to about half where that atom is much the lighter. Reactants and products are each at their lowest found, and apart, from runs that aren't among those timed here. Atoms count as bonded within 1.22 times the sum of their covalent radii plus 0.1 Å, and hollows of different stacking aren't told apart.", "search": "The learned potential PET-MAD began 32 scans, and refined the lowest, which it also tried at 24 other places. Another learned potential climbed from 32 copies of the lowest tops. DFT tried 2 of the lowest paths, and a lower one may exist. Moves between sites and conformers are taken to be faster than the step. One calculator jumped between all these structures, which is the likely cause of any warning on its trajectory's energy.", "known_errors": ["Against 15 barriers of small molecules on Ru, Rh, Ir and NiAl, derived from measurements (three are those of functionals that match molecular beams, one of them RPBE), the mean absolute error was 0.41 eV (46% of the mean size) in rev-vdW-DF2, 0.50 (55%) in r²SCAN+rVV10, 0.35 (39%) in optB88-vdW and 0.16 (18%) in RPBE. On average rev-vdW-DF2 put the 7 from the gas 0.56 eV (77%) too low, the 5 splittings on the surface 0.29 eV (31%) too low and the 3 recombinations 0.28 eV (22%) too high. In rev-vdW-DF2, 29 differences between them of over 0.2 eV (0.87 on average) were 58% off, and 86% had the right sign. So rev-vdW-DF2 missed our pass mark (0.2 eV and 25%, with differences under 50% off and 85% right in sign). RPBE met it. Trends between faces are barely tested. No measured case had a halogen, a precursor or a large ligand, or was on Mo or a silicide.", "In all 26 whole reactions that were checked against tabulated enthalpies (of metal halides, carbonyls and RuO₄), all four methods put the way from the gaseous precursor to the film too far uphill, by a mean 1.6 to 1.9 eV a molecule (47% to 57% of the mean size). Their spread doesn't show this error, and how it's shared among the steps is unknown.", "A random 162 steps were searched again on PET-MAD alone, about three times as hard and from another seed. In rev-vdW-DF2 its top was over 0.1 eV lower (about 14% of a typical barrier) in 24, and that much higher in 11. Only 10 of the lower ones were converged saddles that lead to the products, and those were at most 0.5 eV lower.", "As a test of the program alone, VASP made r²SCAN+rVV10 single points on the same structures for 1099 steps of smaller fragments without spin. Its barriers differed from our DFT code's by a mean 0.004 eV (0.6% of their mean size), and by at most 0.03."], "outcome": "The top is a saddle that was converged on DFT's forces, with a negative curvature along its mode. DFT relaxations from its two sides gave the structures before and after it. Those could stop at 0.05 eV/Å, so either may be a shelf and no true minimum.", "top_above_the_reactants_eV": {"rev-vdW-DF2": 0.49, "r²SCAN+rVV10": 0.59, "optB88-vdW": 0.48, "RPBE": 0.56, "range": "0.11 eV, 21% of their mean size (0.11 eV without RPBE)"}, "reaction_energy_eV": {"rev-vdW-DF2": 0.25, "r²SCAN+rVV10": 0.32, "optB88-vdW": 0.23, "RPBE": 0.27, "range": "0.09 eV, 34% of their mean size (0.09 eV without RPBE)", "signs": "agree"}, "rates": {"about": "By transition-state theory, at kT/h over the highest in free energy of the top and the two sides, with no tunnelling, diffusion or count of equivalent paths. Where two fragments meet, a constant is per site, and is to be multiplied by both coverages. The adsorbate's atoms vibrate harmonically on a rigid slab, with imaginary modes and those under 50 cm⁻¹ raised to that, which understates the entropy of what is loosely bound.", "°C": [200, 300, 400], "forward": {"rev-vdW-DF2_zero_point_change_to_the_top_eV": -0.03, "rev-vdW-DF2_prefactor_over_the_top_at_300_°C_per_s": "3.7e+12", "log10_rate_constant_per_s": {"rev-vdW-DF2": [7.6, 8.5, 9.1], "r²SCAN+rVV10": [6.6, 7.6, 8.4], "optB88-vdW": [7.7, 8.6, 9.2], "RPBE": [6.9, 7.9, 8.6], "range": [1.1, 1.0, 0.8], "range_without_RPBE": [1.1, 1.0, 0.8]}}, "backward": {"rev-vdW-DF2_zero_point_change_to_the_top_eV": 0.01, "rev-vdW-DF2_prefactor_over_the_top_at_300_°C_per_s": "1.2e+12", "log10_rate_constant_per_s": {"rev-vdW-DF2": [9.4, 9.8, 10.2], "r²SCAN+rVV10": [9.1, 9.6, 10.0], "optB88-vdW": [9.3, 9.8, 10.1], "RPBE": [8.9, 9.5, 9.8], "range": [0.5, 0.3, 0.4], "range_without_RPBE": [0.3, 0.2, 0.2]}}}, "in_rev-vdW-DF2": {"apart": {"AlH(Cp)*": "Al to 4 Al and 1 Ti; H to 1 Al", "AlH*": "Al to 4 Al and 1 Ti", "(Cp)*": "C to 1 Al (×2)"}, "along_the_path": {"before": {"eV_against_the_top_on_the_structures_mesh": -0.49, "parting_Al1–C6_Å": 2.11, "bonded": "Al to 4 Al and 1 Ti; H to 1 Al"}, "top": {"eV_against_the_top_on_the_structures_mesh": 0.0, "parting_Al1–C6_Å": 2.42, "bonded": "Al to 2 Al and 2 Ti; C to 1 Al"}, "after": {"eV_against_the_top_on_the_structures_mesh": -0.21, "parting_Al1–C6_Å": 3.53, "bonded": "Al to 4 Al and 2 Ti; C to 1 Al (×2)"}}, "at_the_top": {"bonds_to_the_slab_Å": {"Al1–Al(s)": [2.63, 2.67], "Al1–Ti(s)": [2.82, 3.1], "C2–Al(s)": [2.31]}, "own_bonds_Å": {"C2–C4": 1.42, "Al1–C6": 2.42, "C4–C6": 1.41, "C6–C8": 1.45, "C2–C10": 1.43, "C8–C10": 1.4, "Al1–H12": 1.6}, "bader_charge_e": -0.57, "bader_charges_e": {"Al1": 0.86, "C2": -0.34, "C4": -0.07, "C6": -0.27, "C8": -0.18, "C10": -0.1}, "work_function_eV": {"clean": 4.29, "with_it": 4.25}, "d_band_centre_of_the_bonded_atoms_when_clean_eV": 1.13, "largest_move_of_a_slab_atom_Å": 0.25, "wavenumbers_cm-1": "46i 59 71 85 131 152 213 231 237 407 564 580 651 707 737 758 817 820 849 853 976 1006 1044 1045 1103 1234 1339 1347 1405 1418 1777 3084 3103 3116 3131 3139", "structure_Å": "Al1 0.00 0.00 1.34; C2 -2.38 3.01 2.44; H3 -2.98 3.92 2.41; C4 -0.99 2.95 2.72; H5 -0.30 3.79 2.71; C6 -0.64 1.61 3.02; H7 0.29 1.30 3.48; C8 -1.86 0.83 2.96; H9 -1.96 -0.21 3.26; C10 -2.91 1.69 2.60; H11 -3.96 1.41 2.50; H12 0.41 -0.97 2.55; Ti(s) 0.02 -0.94 -1.32; Ti(s) -0.06 1.79 -1.20; Al(s) -2.25 0.41 0.04; Al(s) 2.25 0.47 -0.01; Al(s) -2.06 3.22 0.16"}}, "run_times": ["a search for a fragment's poses with the learned potential PET-MAD (96 atoms): 1,434 s on 16 vCPUs (Intel Xeon).", "a search for a step's saddles with the learned potential PET-MAD (96 atoms): 2,452 s on 16 vCPUs (Intel Xeon).", "rev-vdW-DF2 search for a saddle and its ends in our DFT code, with the learned potential PET-MAD choosing the steps, 2 runs (96 atoms): 417 to 466 s each on 16 vCPUs (AMD EPYC).", "rev-vdW-DF2 relaxation of a slab in our DFT code (84 atoms): 24 s on 16 vCPUs (AMD EPYC).", "rev-vdW-DF2 single point on a slab in our DFT code, with a search for lower electronic states, 3 runs (84 to 96 atoms): 22 to 394 s each on 16 vCPUs (AMD EPYC).", "r²SCAN+rVV10 single point on a slab in our DFT code, with a search for lower electronic states, 2 runs (84 to 96 atoms): 122 to 252 s each on 16 vCPUs (AMD EPYC).", "optB88-vdW single point on a slab in our DFT code, with a search for lower electronic states, 2 runs (84 to 96 atoms): 37 to 69 s each on 16 vCPUs (AMD EPYC).", "RPBE single point on a slab in our DFT code, with a search for lower electronic states, 2 runs (84 to 96 atoms): 27 to 44 s each on 16 vCPUs (AMD EPYC).", "searches for saddles and their ends with a learned potential, and not DFT (96 atoms): 31 s on one shared H100.", "rev-vdW-DF2 force constants of an adsorbate by finite differences in our DFT code, 2 runs (96 atoms): 508 to 750 s each on 16 vCPUs (AMD EPYC, Intel Xeon)."]}